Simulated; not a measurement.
{"formula": "TiVH4", "space_group": "P4/mmm", "property": "electric field gradients and quadrupole couplings", "method": {"name": "r²SCAN", "program": "dft", "known_error": "In our tests on 74 crystals, none a known magnet or with a U, 83 quadrupole couplings lay typically 10% from the measured ones, but small ones can be far off, and in four salts with nearly degenerate d orbitals Fe's Mössbauer splittings were mostly 1.6 to 3 times too large."}, "notes": ["The gradients are for atoms at rest. Vzz is the tensor's principal value of largest size. A coupling is the size of eQVzz/h, for the isotope's tabulated quadrupole moment Q (Stone, IAEA, INDC(NDS)-0833, 2021).", "The gradients are those of the magnetic state, whose order, uneven filling of the orbitals or slight distortion can give a site a gradient or an asymmetry that the structure's symmetry forbids. Where it makes a site's atoms differ, the largest is given. An NQR line leaves out the hyperfine field of that order, which would split it.", "Our tests had no ²H.", "The remaining notes are on the crystal's structure and ground state.", "r²SCAN can give a metal moments that are too large, or that the real one lacks, and can choose the wrong order."], "caution": "Some of these results are doubtful; see the notes after them.", "structure": {"cell": {"a": 3.082, "c": 4.333}, "sites": [["Ti", "1a", 0, 0, 0], ["V", "1d", 0.5, 0.5, 0.5], ["H", "4i", 0, 0.5, 0.2594]], "relaxed_in": "r²SCAN", "starting_structure": "a calculated one from the Alexandria database"}, "values": {"sites": {"Ti": {"Vzz_1e21_V_per_m2": 0.76, "asymmetry": 0.0, "isotope": "49Ti", "quadrupole_coupling_size_MHz": 4.51, "highest_NQR_line_MHz": 0.967}, "V": {"Vzz_1e21_V_per_m2": -0.58, "asymmetry": 0.0, "Vzz_axis": "along c", "isotope": "51V", "quadrupole_coupling_size_MHz": 0.73, "highest_NQR_line_MHz": 0.156}, "H": {"Vzz_1e21_V_per_m2": -0.02}}}, "ground_state": {"method": "r²SCAN", "program": "dft", "energy_above_hull_meV_per_atom": 2, "magnetic_order": "ferromagnetic"}, "notes_on_the_results": {"notes": ["By Löwdin's projections, V's d orbitals hold 4.02 electrons, and dxy + dx²−y² − (dxz + dyz)/2 − dz² is −0.01, with z along the axis of Vzz. These counts move charge from anions to cations, so they compare only between sites with like neighbours, and to about 0.03 electron. A positive imbalance makes Vzz more positive, but uneven p orbitals, which aren't counted, often outweigh it.", "At Ti and H, a coarser mesh of k-points may change the gradient by up to a quarter, or by 0.04 × 10²¹ V/m² where it is small.", "At H the asymmetry comes out as 0.28, and 2H's coupling and highest NQR line as 0.0011 and 0.0009 MHz. Only Vzz is given as a value, and it shows only that the gradient is near zero, since in a metal so small a one may be mostly the k-mesh's noise."]}, "run_times": {"this_property": ["r²SCAN single point with electric field gradients, 2 runs (6 atoms, spin-polarised): 12 s (4,500 k-points) and 27 s (9,386 k-points) on 16 vCPUs (Intel Xeon).", "r²SCAN single point (6 atoms, 2,048 k-points, spin-polarised): 40 s on 4 vCPUs (Intel Xeon).", "Together these used 13 vCPU-minutes."]}}